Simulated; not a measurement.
{"material": "amorphous Si₆₀Zn₄₀ oxide", "family": "silicate glasses and oxynitrides", "design": {"base": "Zn", "second": "Si", "second_percent": 60, "third": null, "third_percent": 0, "fourth": null, "fourth_percent": 0, "nitrogen": 0}, "nominal_atomic_percent": {"O": 61.54, "Si": 23.08, "Zn": 15.38}, "method": "One cell of this glass, which learned potentials quenched from the melt and DFT then relaxed. One cell's values scatter about the glass's. Springs kept the hot anions from pairing. So fast a quench leaves more disorder than a real glass has, and the composition may really crystallise or unmix. VASP then calculated the cells in r²SCAN+rVV10 at one k-point, without spin. A cell counts as relaxed if no force is over 0.15 eV/Å. A learned potential proposes how the ions follow a strain or a field, and directions in which it slides are pinned. That can leave one cell's modulus a fifth too high. The moduli are Voigt's averages, an upper bound. Neighbours are counted within 1.32 times the cation's usual distance to its three nearest anions, and their means are over the cations. The mean bond length averages each kind of bond's median. The formation energy is from the elements' crystals and molecules, whose runs had their own cutoff and k-meshes, with no correction. The electrons' responses are plain r²SCAN's. The spectrum is of independent electrons on a finer mesh, with the empty bands raised by HSE06's shift. Tauc's line is fitted where α is 30,000 to 200,000 per cm, and no gap is given where it ends well below the cells' lowest transitions. The index is at 633 nm, from ε∞ in a finite field, with that spectrum's dispersion.", "check_against_measurements": {"summary": "Against measurements on dense films and bulk glasses of oxides and oxynitrides, this method's mean error, and its root-mean-square error in a change, were: density 1% low and 5% (45 cases); Young's modulus 18% low and 21% (29 cases); index 1% high and 3% (34 cases); dielectric constant κ 3% low and 37% (76 cases); Tauc gap 13% low and 23% (31 cases, and 1 with no value). Over amorphous materials of all sorts, they were 1% high and 2% for 50 bond lengths, and 1% high and 13% for 53 coordination numbers. No formation energy or thermal conductivity was compared.", "properties": {"density": {"bar": "met", "least_change_taken_as_resolved": "12%"}, "Young's modulus": {"bar": "missed, with an error in a change of 21% (23% among films), against a bar of 11% and 64% for predicting no change", "least_change_taken_as_resolved": "26%"}, "refractive index": {"bar": "missed, with an error in a change of 4.1% among films, against a bar of 3.5% and 19% for predicting no change", "least_change_taken_as_resolved": "7%"}, "dielectric constant κ": {"bar": "missed, with an error in a change of 37% (45% among films), against a bar of 15% and 90% for predicting no change", "least_change_taken_as_resolved": "57%"}, "Tauc gap": {"bar": "missed, with an error in a change of 23%, against a bar of 9% and 39% for predicting no change", "least_change_taken_as_resolved": "26%"}, "mean bond length": {"bar": "missed, with an error in a change of 2.7% among films, against a bar of 2% and 22% for predicting no change", "least_change_taken_as_resolved": "4%"}, "mean coordination number": {"bar": "missed, with an error in a change of 13% (15% among films), against a bar of 10% and 69% for predicting no change", "least_change_taken_as_resolved": "17%"}}}, "atoms_in_the_cell": {"O": 61, "Si": 23, "Zn": 15}, "density_g_per_cm3": 3.363, "youngs_modulus_gpa": 73.302, "mean_coordination": 4.053, "mean_bond_length_angstrom": 1.763, "formation_energy_ev_per_atom": -2.525, "bulk_modulus_gpa": 59.567, "shear_modulus_gpa": 28.304, "failures": [], "structure_from_the_learned_potential": {"cubic_cell_side_angstrom": 10.955, "positions_angstrom": {"O": [[5.905, 7.516, 0.938], [10.597, 0.089, 6.192], [1.548, 4.076, 8.698], [6.882, 6.484, 5.136], [5.445, 9.574, 10.205], [0.814, 4.315, 6.167], [9.644, 0.118, 3.13], [3.474, 8.616, 0.625], [1.192, 7.747, 9.967], [0.848, 8.839, 5.221], [9.555, 6.481, 4.715], [5.006, 10.252, 5.172], [9.622, 7.51, 10.309], [1.842, 3.466, 0.929], [10.268, 3.044, 8.061], [5.197, 7.336, 7.004], [1.841, 10.289, 9.803], [3.5, 4.388, 5.513], [4.809, 7.167, 9.635], [2.923, 5.333, 10.511], [10.705, 6.215, 8.23], [1.899, 6.136, 1.742], [7.732, 1.831, 3.752], [8.992, 1.002, 8.509], [4.342, 0.857, 10.923], [0.155, 1.45, 10.019], [0.583, 9.194, 7.821], [1.615, 2.012, 7.037], [4.996, 5.935, 2.821], [4.706, 2.246, 6.55], [10.468, 10.016, 10.953], [1.623, 0.539, 1.104], [0.91, 8.529, 2.739], [5.788, 4.75, 6.791], [3.895, 3.264, 9.234], [1.812, 3.002, 4.086], [0.276, 5.46, 10.797], [3.049, 8.428, 8.188], [10.178, 2.206, 4.665], [7.653, 2.476, 6.269], [7.148, 10.446, 7.297], [4.649, 10.622, 2.537], [3.224, 8.72, 3.807], [3.412, 5.749, 7.994], [7.025, 3.705, 1.329], [7.674, 6.701, 7.535], [5.781, 8.409, 3.405], [4.337, 0.223, 8.298], [9.464, 2.563, 2.001], [8.364, 9.576, 9.344], [1.754, 5.829, 4.326], [9.469, 8.589, 6.445], [8.18, 4.358, 4.307], [4.262, 2.627, 2.001], [7.608, 6.527, 2.748], [7.415, 1.122, 1.134], [1.822, 0.048, 3.914], [8.23, 8.997, 0.995], [5.801, 3.447, 4.517], [6.597, 0.783, 9.514], [8.831, 2.799, 10.452]], "Si": [[3.012, 4.618, 9.068], [9.803, 2.15, 9.36], [6.106, 7.122, 2.485], [4.706, 9.576, 3.799], [0.74, 0.132, 10.758], [8.143, 2.62, 1.008], [10.857, 6.638, 9.735], [4.891, 8.205, 10.868], [5.114, 0.126, 9.702], [10.803, 9.482, 6.4], [7.743, 0.005, 8.715], [4.102, 7.198, 8.193], [1.675, 5.022, 0.584], [1.687, 9.423, 3.898], [9.363, 1.669, 3.383], [0.811, 3.358, 7.475], [7.396, 3.019, 4.794], [1.945, 4.34, 4.976], [9.169, 9.007, 10.688], [6.383, 6.253, 6.651], [4.904, 3.688, 5.896], [1.7, 8.934, 8.911], [8.104, 5.961, 4.191]], "Zn": [[5.479, 0.399, 6.576], [3.306, 10.529, 1.14], [0.971, 1.333, 5.12], [1.698, 7.935, 1.038], [2.19, 2.197, 2.397], [5.528, 4.057, 2.453], [9.618, 6.613, 6.771], [0.256, 7.054, 3.963], [8.394, 10.553, 1.909], [3.694, 2.775, 0.15], [5.617, 1.211, 1.799], [3.339, 1.828, 7.89], [3.2, 6.461, 3.221], [7.765, 8.627, 7.361], [9.255, 1.474, 6.341]]}}, "structure_relaxed_by_dft": {"cubic_cell_side_angstrom": 10.872, "positions_angstrom": {"O": [[5.891, 7.391, 0.883], [10.519, 0.103, 6.139], [1.515, 4.025, 8.698], [6.858, 6.394, 5.078], [5.431, 9.487, 10.11], [0.803, 4.353, 6.149], [9.721, 0.177, 3.074], [3.462, 8.51, 0.599], [1.16, 7.67, 9.891], [0.878, 8.801, 5.166], [9.529, 6.39, 4.642], [4.996, 10.142, 5.137], [9.512, 7.436, 10.254], [1.814, 3.41, 0.96], [10.151, 3.052, 7.987], [5.141, 7.271, 6.886], [1.802, 10.215, 9.724], [3.483, 4.387, 5.487], [4.792, 7.088, 9.502], [2.882, 5.316, 10.481], [10.602, 6.129, 8.167], [1.824, 6.088, 1.788], [7.698, 1.757, 3.733], [8.947, 0.983, 8.469], [4.298, 0.844, 10.839], [0.152, 1.48, 9.978], [0.514, 9.098, 7.765], [1.581, 2.022, 6.992], [4.954, 5.891, 2.807], [4.639, 2.212, 6.499], [10.352, 9.949, 0.003], [1.607, 0.508, 1.126], [0.893, 8.531, 2.673], [5.762, 4.69, 6.766], [3.885, 3.254, 9.187], [1.782, 3.037, 4.058], [0.229, 5.39, 10.745], [3.004, 8.375, 8.092], [10.112, 2.259, 4.669], [7.547, 2.412, 6.251], [7.112, 10.377, 7.214], [4.651, 10.525, 2.493], [3.214, 8.647, 3.738], [3.324, 5.705, 7.92], [6.924, 3.686, 1.334], [7.629, 6.644, 7.482], [5.791, 8.328, 3.352], [4.272, 0.19, 8.221], [9.395, 2.631, 2.001], [8.268, 9.485, 9.278], [1.769, 5.873, 4.351], [9.381, 8.51, 6.307], [8.143, 4.269, 4.282], [4.214, 2.569, 2.019], [7.59, 6.42, 2.687], [7.406, 1.112, 1.121], [1.877, 0.107, 3.885], [8.123, 8.933, 1.03], [5.751, 3.399, 4.48], [6.533, 0.808, 9.421], [8.74, 2.84, 10.366]], "Si": [[2.98, 4.596, 9.037], [9.72, 2.166, 9.3], [6.097, 7.035, 2.436], [4.712, 9.487, 3.751], [0.714, 0.139, 10.696], [8.074, 2.637, 1.002], [10.738, 6.56, 9.673], [4.878, 8.106, 10.75], [5.065, 0.116, 9.615], [10.712, 9.408, 6.321], [7.681, 0.008, 8.646], [4.05, 7.14, 8.077], [1.626, 4.966, 0.628], [1.689, 9.397, 3.841], [9.345, 1.706, 3.362], [0.784, 3.375, 7.434], [7.332, 2.95, 4.766], [1.93, 4.367, 4.954], [9.056, 8.93, 10.632], [6.347, 6.19, 6.595], [4.865, 3.655, 5.862], [1.657, 8.86, 8.833], [8.078, 5.868, 4.134]], "Zn": [[5.455, 0.416, 6.509], [3.294, 10.418, 1.116], [0.984, 1.361, 5.103], [1.674, 7.863, 1.003], [2.188, 2.105, 2.435], [5.429, 4.025, 2.456], [9.572, 6.537, 6.679], [0.269, 7.013, 3.858], [8.394, 10.474, 1.953], [3.628, 2.741, 0.172], [5.602, 1.2, 1.771], [3.294, 1.816, 7.862], [3.193, 6.502, 3.216], [7.717, 8.559, 7.285], [9.193, 1.478, 6.328]]}}, "run_times": ["melt and quench on the learned potential PET-MAD-S 1.6 (with VASP's single points, to correct its pressure), 6 runs (99 to 101 atoms): 1,530 to 3,517 s each on 16 vCPUs (AMD EPYC, Intel Xeon).", "r²SCAN+rVV10 relaxation in VASP, 6 runs (99 to 101 atoms): 817 to 1,442 s each on 16 vCPUs (AMD EPYC, Intel Xeon).", "r²SCAN response to a field in VASP, 4 runs (99 to 101 atoms): 726 to 1,351 s each on 16 vCPUs (AMD EPYC, Intel Xeon).", "r²SCAN+rVV10 force constants in VASP, 4 runs (99 to 101 atoms): 968 to 1,471 s each on 16 vCPUs (AMD EPYC, Intel Xeon).", "r²SCAN+rVV10 elastic constants in VASP, 6 runs (99 to 101 atoms): 1,432 to 2,009 s each on 16 vCPUs (AMD EPYC, Intel Xeon).", "HSE06 levels in VASP, 4 runs (99 to 101 atoms): 157 to 214 s each on 16 vCPUs (AMD EPYC, Intel Xeon).", "r²SCAN optical spectrum in VASP, 4 runs (99 to 101 atoms): 769 to 1,640 s each on 16 vCPUs (AMD EPYC, Intel Xeon)."]}